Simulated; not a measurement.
{"series": "O K edges: oxygen vacancies in amorphous In–Ga–Zn oxide (In:Ga:Zn = 10:1:1)", "what_changes": "the site", "about": "These values are gathered from the members' own records, and the series may have further members that aren't given here. A pair of members is compared in the methods that have both. The methods disagree on it if two put it in opposite orders, each by more than any stated margin, and it's otherwise too close to tell if one is within that margin. Signs are counted likewise. A percentage is null where the mean size is within the margin. Agreement between methods doesn't show that they're right.", "quantities": [{"quantity": "the edge of the most changed O within 4 Å at charge +2, in eV", "methods_and_checks": ["Plane-wave PAW DFT in VASP 6.6.1, with the potentials In_d, Ga_d_GW, Zn, O and H, at 450 eV, in a periodic amorphous cell of about 72 metal atoms, made self-consistent at the one k-point (¼, ¼, ¼). Each run begins with a rough one in PBEsol, which in a charged cell gives a BRMIX warning, as it starts from neutral atoms. Every run is a single point at a structure that r²SCAN relaxed in our DFT code, in a cell that a learned potential had quenched. A defect's structure is a minimum from a search about one site. It needn't be the lowest there, nor its charge the stable one. The cell has one defect for about 100 O, and a uniform background cancels any charge. Its O are matched to the perfect film's by the least movement, which also names any vacant site, and a distance from the defect is from the nearest of that site and its H. The O K edge is the absorption of X-rays by one O's 1s electron, in the dipole approximation, as the mean of three polarisations. The cell is made self-consistent, without spin, with a whole 1s electron or half of one taken from that O and from the cell, in the meta-GGA r²SCAN or LAK. With that density held, the empty levels are found at four special k-points. A line's energy is its level, plus the cost in total energy of the whole hole in the same functional, plus one constant for each method, which puts crystalline ZnO's highest peak at 537.6 eV, the median of seven published spectra, which span 1.1 eV. Lines are Gaussians, 1 eV wide at half height, and there are no vibrations or excitations of a second electron. Everything is for 528 to 548 eV. The edge is where the cross-section first reaches 0.25 Mb, the mean energy is weighted by it, and a peak is a maximum that stands out by 3% of the highest. An initial-state shift is the depth of r²SCAN's 1s level with no hole, less the mean in the perfect cell. For that, the levels of the half of the atoms that lie furthest from the defect are aligned with the perfect cell's. The O is the hydroxyl's, or at a vacancy the one within 4 Å whose level the vacancy changes most, up or down. It's compared with the O at the same site of the perfect film. A film's spectrum would be the mean over all its O. The initial-state shifts aren't corrected for the charged defect's periodic images or background. In, Ga and Zn count as bonded to O within 2.65, 2.35 and 2.5 Å, and to H within 2.45, 2.2 and 2.25, and H to O within 1.3. At three sites in r²SCAN with a whole hole, a 3×3×3 mesh in place of the four k-points changed the cross-section by 1% on average, and moved the edge and peaks by at most 0.1 eV, though a faint peak can come or go. No larger cell was tried, and no second code has repeated a spectrum. Six measured peaks of crystalline β-Ga₂O₃, In₂O₃ and Mg(OH)₂ were compared with our nearest ones. On the scale that we had fixed beforehand, from the highest peaks of ZnO and MgO, r²SCAN's with a whole hole were 1.0 eV off on average, or 30% of the peaks' spacing, which misses our bar of 15%. That matched different peaks of MgO, so after seeing the spectra we set the scale here on ZnO alone. On it the miss is 0.5 eV (15%) with a whole hole in either functional, which is no fresh test. Half a hole does as well on the oxides, but gives no separate first peak in the hydroxide. The heights weren't checked, and we found no measured spectrum of a film like these or of a defect."], "members": [{"note": "Its form lies over another that a wider search found at its site.", "r²SCAN, half a hole": 530.95, "LAK, whole hole": 531.1}, {"r²SCAN, half a hole": 531.09}, {"member": "cell 1, site 137, O 86 (In4)", "r²SCAN, whole hole": 531.58, "r²SCAN, half a hole": 531.41, "LAK, whole hole": 531.57}, {"r²SCAN, whole hole": 530.56, "r²SCAN, half a hole": 530.19, "LAK, whole hole": 530.5}, {"r²SCAN, whole hole": 531.24, "r²SCAN, half a hole": 531.02, "LAK, whole hole": 531.18}, {"r²SCAN, whole hole": 531.77, "r²SCAN, half a hole": 531.56, "LAK, whole hole": 531.71}, {"member": "cell 2, site 75, O 110 (In3Ga)", "note": "Its form leaves a lasting rearrangement of the film.", "r²SCAN, whole hole": 531.26, "r²SCAN, half a hole": 531.12}, {"member": "cell 2, site 77, O 168 (In2GaZn)", "r²SCAN, whole hole": 531.59, "r²SCAN, half a hole": 531.47}, {"member": "cell 2, site 94, O 84 (In4)", "note": "Its form leaves a lasting rearrangement of the film.", "r²SCAN, whole hole": 531.32, "LAK, whole hole": 531.26}, {"r²SCAN, half a hole": 531.23}, {"member": "cell 3, site 150, O 82 (In3Zn)", "r²SCAN, whole hole": 531.13, "r²SCAN, half a hole": 530.86}, {"member": "cell 3, site 85, O 105 (In3)", "note": "Its form lies over another that a wider search found at its site.", "r²SCAN, whole hole": 530.66, "r²SCAN, half a hole": 530.5, "LAK, whole hole": 530.56}, {"member": "cell 3, site 87, O 101 (In2GaZn)", "r²SCAN, whole hole": 532.14, "r²SCAN, half a hole": 532.0, "LAK, whole hole": 532.1}, {"member": "cell 4, site 123, O 124 (In3Zn)", "r²SCAN, whole hole": 531.64, "r²SCAN, half a hole": 531.43, "LAK, whole hole": 531.59}, {"note": "Its form lies over another that a wider search found at its site.", "r²SCAN, whole hole": 530.65, "r²SCAN, half a hole": 530.4, "LAK, whole hole": 530.55}, {"note": "Its form leaves a lasting rearrangement of the film."}, {"note": "Its form leaves a lasting rearrangement of the film. Its form relaxes to another structure in HSE06.", "r²SCAN, whole hole": 531.75, "r²SCAN, half a hole": 531.6, "LAK, whole hole": 531.73}, {"note": "Its form leaves a lasting rearrangement of the film. Its form lies over another that a wider search found at its site. Its form relaxes to another structure in HSE06.", "r²SCAN, whole hole": 530.94, "r²SCAN, half a hole": 530.74}, {"r²SCAN, whole hole": 530.81, "LAK, whole hole": 530.69}, {"member": "cell 5, site 78, O 138 (In3Zn)", "note": "Its form lies over another that a wider search found at its site.", "r²SCAN, whole hole": 531.18, "r²SCAN, half a hole": 530.95}, {"member": "cell 5, site 95, O 171 (In2GaZn)", "note": "Its form leaves a lasting rearrangement of the film. Its form lies over another that a wider search found at its site.", "r²SCAN, whole hole": 531.75, "r²SCAN, half a hole": 531.61, "LAK, whole hole": 531.71}, {"member": "cell 5, site 95, from a later search, O 120 (In3)", "r²SCAN, whole hole": 531.05, "r²SCAN, half a hole": 530.94, "LAK, whole hole": 530.95}, {"member": "cell 6, site 122, O 146 (In3Zn)", "r²SCAN, whole hole": 531.17, "r²SCAN, half a hole": 530.92}, {"member": "cell 6, site 125, O 100 (In3)", "note": "Its form leaves a lasting rearrangement of the film.", "r²SCAN, whole hole": 531.13, "r²SCAN, half a hole": 530.9, "LAK, whole hole": 531.09}, {"r²SCAN, whole hole": 531.05, "r²SCAN, half a hole": 530.82, "LAK, whole hole": 530.94}, {"member": "cell 6, site 79, O 87 (In4)", "note": "Its form lies over another that a wider search found at its site.", "r²SCAN, whole hole": 531.74, "r²SCAN, half a hole": 531.55, "LAK, whole hole": 531.74}, {"member": "cell 6, site 79, from a later search, O 136 (In2)", "note": "Its form leaves a lasting rearrangement of the film.", "r²SCAN, whole hole": 530.18, "r²SCAN, half a hole": 530.2, "LAK, whole hole": 530.07}, {"note": "Its form leaves a lasting rearrangement of the film.", "r²SCAN, whole hole": 531.75, "r²SCAN, half a hole": 531.7, "LAK, whole hole": 531.62}, {"member": "cell 7, site 121, O 124 (In3)", "r²SCAN, whole hole": 531.08, "r²SCAN, half a hole": 530.94, "LAK, whole hole": 531.01}, {"r²SCAN, half a hole": 530.82, "LAK, whole hole": 530.93}, {"member": "cell 7, site 153, O 100 (InGaZn)", "r²SCAN, whole hole": 531.79, "r²SCAN, half a hole": 531.61, "LAK, whole hole": 531.68}]}, {"quantity": "the mean energy of the most changed O within 4 Å at charge +2, in eV", "methods_and_checks": ["Plane-wave PAW DFT in VASP 6.6.1, with the potentials In_d, Ga_d_GW, Zn, O and H, at 450 eV, in a periodic amorphous cell of about 72 metal atoms, made self-consistent at the one k-point (¼, ¼, ¼). Each run begins with a rough one in PBEsol, which in a charged cell gives a BRMIX warning, as it starts from neutral atoms. Every run is a single point at a structure that r²SCAN relaxed in our DFT code, in a cell that a learned potential had quenched. A defect's structure is a minimum from a search about one site. It needn't be the lowest there, nor its charge the stable one. The cell has one defect for about 100 O, and a uniform background cancels any charge. Its O are matched to the perfect film's by the least movement, which also names any vacant site, and a distance from the defect is from the nearest of that site and its H. The O K edge is the absorption of X-rays by one O's 1s electron, in the dipole approximation, as the mean of three polarisations. The cell is made self-consistent, without spin, with a whole 1s electron or half of one taken from that O and from the cell, in the meta-GGA r²SCAN or LAK. With that density held, the empty levels are found at four special k-points. A line's energy is its level, plus the cost in total energy of the whole hole in the same functional, plus one constant for each method, which puts crystalline ZnO's highest peak at 537.6 eV, the median of seven published spectra, which span 1.1 eV. Lines are Gaussians, 1 eV wide at half height, and there are no vibrations or excitations of a second electron. Everything is for 528 to 548 eV. The edge is where the cross-section first reaches 0.25 Mb, the mean energy is weighted by it, and a peak is a maximum that stands out by 3% of the highest. An initial-state shift is the depth of r²SCAN's 1s level with no hole, less the mean in the perfect cell. For that, the levels of the half of the atoms that lie furthest from the defect are aligned with the perfect cell's. The O is the hydroxyl's, or at a vacancy the one within 4 Å whose level the vacancy changes most, up or down. It's compared with the O at the same site of the perfect film. A film's spectrum would be the mean over all its O. The initial-state shifts aren't corrected for the charged defect's periodic images or background. In, Ga and Zn count as bonded to O within 2.65, 2.35 and 2.5 Å, and to H within 2.45, 2.2 and 2.25, and H to O within 1.3. At three sites in r²SCAN with a whole hole, a 3×3×3 mesh in place of the four k-points changed the cross-section by 1% on average, and moved the edge and peaks by at most 0.1 eV, though a faint peak can come or go. No larger cell was tried, and no second code has repeated a spectrum. Six measured peaks of crystalline β-Ga₂O₃, In₂O₃ and Mg(OH)₂ were compared with our nearest ones. On the scale that we had fixed beforehand, from the highest peaks of ZnO and MgO, r²SCAN's with a whole hole were 1.0 eV off on average, or 30% of the peaks' spacing, which misses our bar of 15%. That matched different peaks of MgO, so after seeing the spectra we set the scale here on ZnO alone. On it the miss is 0.5 eV (15%) with a whole hole in either functional, which is no fresh test. Half a hole does as well on the oxides, but gives no separate first peak in the hydroxide. The heights weren't checked, and we found no measured spectrum of a film like these or of a defect."], "members": [{"note": "Its form lies over another that a wider search found at its site.", "r²SCAN, whole hole": 537.74, "r²SCAN, half a hole": 537.77, "LAK, whole hole": 537.71}, {"r²SCAN, half a hole": 538.25, "LAK, whole hole": 538.17}, {"member": "cell 1, site 137, O 86 (In4)", "r²SCAN, whole hole": 537.88, "r²SCAN, half a hole": 537.93, "LAK, whole hole": 537.86}, {"r²SCAN, whole hole": 538.38, "r²SCAN, half a hole": 538.31, "LAK, whole hole": 538.38}, {"r²SCAN, whole hole": 538.07, "r²SCAN, half a hole": 538.03}, {"r²SCAN, whole hole": 538.45, "r²SCAN, half a hole": 538.66, "LAK, whole hole": 538.43}, {"member": "cell 2, site 75, O 110 (In3Ga)", "note": "Its form leaves a lasting rearrangement of the film.", "r²SCAN, whole hole": 538.5, "r²SCAN, half a hole": 538.69, "LAK, whole hole": 538.49}, {"member": "cell 2, site 77, O 168 (In2GaZn)", "r²SCAN, half a hole": 538.44, "LAK, whole hole": 538.23}, {"member": "cell 2, site 94, O 84 (In4)", "note": "Its form leaves a lasting rearrangement of the film.", "r²SCAN, half a hole": 537.99, "LAK, whole hole": 537.95}, {"r²SCAN, half a hole": 538.16}, {"member": "cell 3, site 150, O 82 (In3Zn)", "r²SCAN, whole hole": 537.93, "r²SCAN, half a hole": 538.09, "LAK, whole hole": 537.91}, {"member": "cell 3, site 85, O 105 (In3)", "note": "Its form lies over another that a wider search found at its site.", "r²SCAN, whole hole": 538.09, "r²SCAN, half a hole": 537.95, "LAK, whole hole": 538.06}, {"member": "cell 3, site 87, O 101 (In2GaZn)", "r²SCAN, whole hole": 538.42, "r²SCAN, half a hole": 538.65}, {"r²SCAN, whole hole": 538.35, "r²SCAN, half a hole": 538.57, "LAK, whole hole": 538.3}, {"member": "cell 4, site 123, O 124 (In3Zn)", "r²SCAN, whole hole": 537.94, "r²SCAN, half a hole": 537.94, "LAK, whole hole": 537.91}, {"note": "Its form lies over another that a wider search found at its site.", "r²SCAN, whole hole": 538.5, "r²SCAN, half a hole": 538.42, "LAK, whole hole": 538.46}, {"note": "Its form leaves a lasting rearrangement of the film."}, {"note": "Its form leaves a lasting rearrangement of the film. Its form relaxes to another structure in HSE06.", "r²SCAN, half a hole": 538.58, "LAK, whole hole": 538.42}, {"note": "Its form leaves a lasting rearrangement of the film. Its form lies over another that a wider search found at its site. Its form relaxes to another structure in HSE06.", "r²SCAN, whole hole": 538.18, "r²SCAN, half a hole": 538.31, "LAK, whole hole": 538.15}, {"r²SCAN, whole hole": 538.74, "r²SCAN, half a hole": 538.74, "LAK, whole hole": 538.71}, {"member": "cell 5, site 78, O 138 (In3Zn)", "note": "Its form lies over another that a wider search found at its site.", "r²SCAN, whole hole": 537.94, "LAK, whole hole": 537.89}, {"member": "cell 5, site 95, O 171 (In2GaZn)", "note": "Its form leaves a lasting rearrangement of the film. Its form lies over another that a wider search found at its site.", "r²SCAN, whole hole": 538.16, "r²SCAN, half a hole": 538.38, "LAK, whole hole": 538.15}, {"member": "cell 5, site 95, from a later search, O 120 (In3)", "r²SCAN, whole hole": 538.73, "r²SCAN, half a hole": 538.71, "LAK, whole hole": 538.69}, {"member": "cell 6, site 122, O 146 (In3Zn)", "r²SCAN, whole hole": 538.15, "r²SCAN, half a hole": 538.25}, {"member": "cell 6, site 125, O 100 (In3)", "note": "Its form leaves a lasting rearrangement of the film.", "r²SCAN, whole hole": 538.39, "r²SCAN, half a hole": 538.41, "LAK, whole hole": 538.36}, {"r²SCAN, whole hole": 537.67, "r²SCAN, half a hole": 537.62, "LAK, whole hole": 537.64}, {"member": "cell 6, site 79, O 87 (In4)", "note": "Its form lies over another that a wider search found at its site.", "r²SCAN, whole hole": 538.32, "r²SCAN, half a hole": 538.46, "LAK, whole hole": 538.33}, {"member": "cell 6, site 79, from a later search, O 136 (In2)", "note": "Its form leaves a lasting rearrangement of the film.", "r²SCAN, whole hole": 538.2, "LAK, whole hole": 538.15}, {"note": "Its form leaves a lasting rearrangement of the film.", "r²SCAN, whole hole": 538.3, "r²SCAN, half a hole": 538.54, "LAK, whole hole": 538.22}, {"member": "cell 7, site 121, O 124 (In3)", "r²SCAN, whole hole": 538.3, "r²SCAN, half a hole": 538.39, "LAK, whole hole": 538.25}, {"r²SCAN, whole hole": 538.15, "r²SCAN, half a hole": 538.21, "LAK, whole hole": 538.12}, {"member": "cell 7, site 153, O 100 (InGaZn)", "r²SCAN, whole hole": 538.58, "r²SCAN, half a hole": 538.74, "LAK, whole hole": 538.5}]}, {"quantity": "the change from the perfect film in the edge of the most changed O within 4 Å at charge +2, in eV", "methods_and_checks": ["Plane-wave PAW DFT in VASP 6.6.1, with the potentials In_d, Ga_d_GW, Zn, O and H, at 450 eV, in a periodic amorphous cell of about 72 metal atoms, made self-consistent at the one k-point (¼, ¼, ¼). Each run begins with a rough one in PBEsol, which in a charged cell gives a BRMIX warning, as it starts from neutral atoms. Every run is a single point at a structure that r²SCAN relaxed in our DFT code, in a cell that a learned potential had quenched. A defect's structure is a minimum from a search about one site. It needn't be the lowest there, nor its charge the stable one. The cell has one defect for about 100 O, and a uniform background cancels any charge. Its O are matched to the perfect film's by the least movement, which also names any vacant site, and a distance from the defect is from the nearest of that site and its H. The O K edge is the absorption of X-rays by one O's 1s electron, in the dipole approximation, as the mean of three polarisations. The cell is made self-consistent, without spin, with a whole 1s electron or half of one taken from that O and from the cell, in the meta-GGA r²SCAN or LAK. With that density held, the empty levels are found at four special k-points. A line's energy is its level, plus the cost in total energy of the whole hole in the same functional, plus one constant for each method, which puts crystalline ZnO's highest peak at 537.6 eV, the median of seven published spectra, which span 1.1 eV. Lines are Gaussians, 1 eV wide at half height, and there are no vibrations or excitations of a second electron. Everything is for 528 to 548 eV. The edge is where the cross-section first reaches 0.25 Mb, the mean energy is weighted by it, and a peak is a maximum that stands out by 3% of the highest. An initial-state shift is the depth of r²SCAN's 1s level with no hole, less the mean in the perfect cell. For that, the levels of the half of the atoms that lie furthest from the defect are aligned with the perfect cell's. The O is the hydroxyl's, or at a vacancy the one within 4 Å whose level the vacancy changes most, up or down. It's compared with the O at the same site of the perfect film. A film's spectrum would be the mean over all its O. The initial-state shifts aren't corrected for the charged defect's periodic images or background. In, Ga and Zn count as bonded to O within 2.65, 2.35 and 2.5 Å, and to H within 2.45, 2.2 and 2.25, and H to O within 1.3. At three sites in r²SCAN with a whole hole, a 3×3×3 mesh in place of the four k-points changed the cross-section by 1% on average, and moved the edge and peaks by at most 0.1 eV, though a faint peak can come or go. No larger cell was tried, and no second code has repeated a spectrum. Six measured peaks of crystalline β-Ga₂O₃, In₂O₃ and Mg(OH)₂ were compared with our nearest ones. On the scale that we had fixed beforehand, from the highest peaks of ZnO and MgO, r²SCAN's with a whole hole were 1.0 eV off on average, or 30% of the peaks' spacing, which misses our bar of 15%. That matched different peaks of MgO, so after seeing the spectra we set the scale here on ZnO alone. On it the miss is 0.5 eV (15%) with a whole hole in either functional, which is no fresh test. Half a hole does as well on the oxides, but gives no separate first peak in the hydroxide. The heights weren't checked, and we found no measured spectrum of a film like these or of a defect."], "members": [{"note": "Its form lies over another that a wider search found at its site.", "LAK, whole hole": -0.21}, {"r²SCAN, whole hole": 0.11, "r²SCAN, half a hole": 0.04, "LAK, whole hole": 0.01}, {"member": "cell 1, site 137, O 86 (In4)", "r²SCAN, whole hole": 0.06, "r²SCAN, half a hole": 0.02, "LAK, whole hole": 0.03}, {"r²SCAN, whole hole": -0.89, "r²SCAN, half a hole": -1.08, "LAK, whole hole": -0.95}, {"r²SCAN, whole hole": -0.18, "LAK, whole hole": -0.2}, {"member": "cell 2, site 75, O 110 (In3Ga)", "note": "Its form leaves a lasting rearrangement of the film.", "r²SCAN, whole hole": -0.67, "r²SCAN, half a hole": -0.66, "LAK, whole hole": -0.77}, {"member": "cell 2, site 77, O 168 (In2GaZn)", "r²SCAN, whole hole": 0.05, "r²SCAN, half a hole": -0.03, "LAK, whole hole": 0.0}, {"member": "cell 2, site 94, O 84 (In4)", "note": "Its form leaves a lasting rearrangement of the film.", "r²SCAN, whole hole": 0.18, "LAK, whole hole": 0.14}, {"r²SCAN, whole hole": 0.2, "r²SCAN, half a hole": 0.21, "LAK, whole hole": 0.16}, {"member": "cell 3, site 150, O 82 (In3Zn)", "r²SCAN, whole hole": 0.21}, {"member": "cell 3, site 85, O 105 (In3)", "note": "Its form lies over another that a wider search found at its site.", "r²SCAN, whole hole": -0.86, "r²SCAN, half a hole": -0.78, "LAK, whole hole": -0.91}, {"member": "cell 3, site 87, O 101 (In2GaZn)", "r²SCAN, whole hole": 0.29}, {"r²SCAN, whole hole": -0.49, "r²SCAN, half a hole": -0.6, "LAK, whole hole": -0.53}, {"member": "cell 4, site 123, O 124 (In3Zn)", "r²SCAN, whole hole": -0.04, "r²SCAN, half a hole": 0.0, "LAK, whole hole": -0.07}, {"note": "Its form lies over another that a wider search found at its site.", "r²SCAN, whole hole": 0.06, "r²SCAN, half a hole": -0.02, "LAK, whole hole": 0.08}, {"note": "Its form leaves a lasting rearrangement of the film."}, {"note": "Its form leaves a lasting rearrangement of the film. Its form relaxes to another structure in HSE06.", "r²SCAN, whole hole": 0.07, "r²SCAN, half a hole": 0.02, "LAK, whole hole": 0.07}, {"note": "Its form leaves a lasting rearrangement of the film. Its form lies over another that a wider search found at its site. Its form relaxes to another structure in HSE06.", "r²SCAN, whole hole": -0.66, "r²SCAN, half a hole": -0.68, "LAK, whole hole": -0.8}, {"r²SCAN, whole hole": 0.06, "r²SCAN, half a hole": 0.04, "LAK, whole hole": 0.01}, {"member": "cell 5, site 78, O 138 (In3Zn)", "note": "Its form lies over another that a wider search found at its site.", "r²SCAN, whole hole": 0.04, "r²SCAN, half a hole": -0.05, "LAK, whole hole": -0.04}, {"member": "cell 5, site 95, O 171 (In2GaZn)", "note": "Its form leaves a lasting rearrangement of the film. Its form lies over another that a wider search found at its site.", "r²SCAN, whole hole": -0.76, "r²SCAN, half a hole": -0.88, "LAK, whole hole": -0.77}, {"member": "cell 5, site 95, from a later search, O 120 (In3)", "r²SCAN, whole hole": -0.31, "r²SCAN, half a hole": -0.23, "LAK, whole hole": -0.42}, {"member": "cell 6, site 122, O 146 (In3Zn)", "r²SCAN, whole hole": -0.2, "r²SCAN, half a hole": -0.31}, {"member": "cell 6, site 125, O 100 (In3)", "note": "Its form leaves a lasting rearrangement of the film.", "r²SCAN, half a hole": -0.46, "LAK, whole hole": -0.34}, {"r²SCAN, whole hole": -0.09, "r²SCAN, half a hole": -0.11, "LAK, whole hole": -0.11}, {"member": "cell 6, site 79, O 87 (In4)", "note": "Its form lies over another that a wider search found at its site.", "r²SCAN, whole hole": -0.2, "r²SCAN, half a hole": -0.25, "LAK, whole hole": -0.18}, {"member": "cell 6, site 79, from a later search, O 136 (In2)", "note": "Its form leaves a lasting rearrangement of the film.", "r²SCAN, whole hole": -1.14, "r²SCAN, half a hole": -0.99, "LAK, whole hole": -1.2}, {"note": "Its form leaves a lasting rearrangement of the film.", "r²SCAN, whole hole": -0.14, "r²SCAN, half a hole": -0.15}, {"member": "cell 7, site 121, O 124 (In3)", "r²SCAN, whole hole": -0.22, "r²SCAN, half a hole": -0.3}, {"r²SCAN, whole hole": -0.47, "r²SCAN, half a hole": -0.48, "LAK, whole hole": -0.54}, {"member": "cell 7, site 153, O 100 (InGaZn)", "r²SCAN, whole hole": 0.1, "r²SCAN, half a hole": 0.1, "LAK, whole hole": 0.04}]}, {"quantity": "the change from the perfect film in the mean energy of the most changed O within 4 Å at charge +2, in eV", "methods_and_checks": ["Plane-wave PAW DFT in VASP 6.6.1, with the potentials In_d, Ga_d_GW, Zn, O and H, at 450 eV, in a periodic amorphous cell of about 72 metal atoms, made self-consistent at the one k-point (¼, ¼, ¼). Each run begins with a rough one in PBEsol, which in a charged cell gives a BRMIX warning, as it starts from neutral atoms. Every run is a single point at a structure that r²SCAN relaxed in our DFT code, in a cell that a learned potential had quenched. A defect's structure is a minimum from a search about one site. It needn't be the lowest there, nor its charge the stable one. The cell has one defect for about 100 O, and a uniform background cancels any charge. Its O are matched to the perfect film's by the least movement, which also names any vacant site, and a distance from the defect is from the nearest of that site and its H. The O K edge is the absorption of X-rays by one O's 1s electron, in the dipole approximation, as the mean of three polarisations. The cell is made self-consistent, without spin, with a whole 1s electron or half of one taken from that O and from the cell, in the meta-GGA r²SCAN or LAK. With that density held, the empty levels are found at four special k-points. A line's energy is its level, plus the cost in total energy of the whole hole in the same functional, plus one constant for each method, which puts crystalline ZnO's highest peak at 537.6 eV, the median of seven published spectra, which span 1.1 eV. Lines are Gaussians, 1 eV wide at half height, and there are no vibrations or excitations of a second electron. Everything is for 528 to 548 eV. The edge is where the cross-section first reaches 0.25 Mb, the mean energy is weighted by it, and a peak is a maximum that stands out by 3% of the highest. An initial-state shift is the depth of r²SCAN's 1s level with no hole, less the mean in the perfect cell. For that, the levels of the half of the atoms that lie furthest from the defect are aligned with the perfect cell's. The O is the hydroxyl's, or at a vacancy the one within 4 Å whose level the vacancy changes most, up or down. It's compared with the O at the same site of the perfect film. A film's spectrum would be the mean over all its O. The initial-state shifts aren't corrected for the charged defect's periodic images or background. In, Ga and Zn count as bonded to O within 2.65, 2.35 and 2.5 Å, and to H within 2.45, 2.2 and 2.25, and H to O within 1.3. At three sites in r²SCAN with a whole hole, a 3×3×3 mesh in place of the four k-points changed the cross-section by 1% on average, and moved the edge and peaks by at most 0.1 eV, though a faint peak can come or go. No larger cell was tried, and no second code has repeated a spectrum. Six measured peaks of crystalline β-Ga₂O₃, In₂O₃ and Mg(OH)₂ were compared with our nearest ones. On the scale that we had fixed beforehand, from the highest peaks of ZnO and MgO, r²SCAN's with a whole hole were 1.0 eV off on average, or 30% of the peaks' spacing, which misses our bar of 15%. That matched different peaks of MgO, so after seeing the spectra we set the scale here on ZnO alone. On it the miss is 0.5 eV (15%) with a whole hole in either functional, which is no fresh test. Half a hole does as well on the oxides, but gives no separate first peak in the hydroxide. The heights weren't checked, and we found no measured spectrum of a film like these or of a defect."], "members": [{"note": "Its form lies over another that a wider search found at its site.", "r²SCAN, whole hole": -0.45, "r²SCAN, half a hole": -0.57, "LAK, whole hole": -0.45}, {"r²SCAN, half a hole": -0.06}, {"member": "cell 1, site 137, O 86 (In4)", "r²SCAN, whole hole": -0.01, "r²SCAN, half a hole": -0.01, "LAK, whole hole": -0.01}, {"r²SCAN, whole hole": 0.45, "LAK, whole hole": 0.44}, {"r²SCAN, whole hole": -0.17, "r²SCAN, half a hole": -0.34, "LAK, whole hole": -0.19}, {"r²SCAN, whole hole": 0.02, "r²SCAN, half a hole": 0.0, "LAK, whole hole": 0.02}, {"member": "cell 2, site 75, O 110 (In3Ga)", "note": "Its form leaves a lasting rearrangement of the film.", "r²SCAN, whole hole": 0.08, "r²SCAN, half a hole": 0.0, "LAK, whole hole": 0.05}, {"member": "cell 2, site 77, O 168 (In2GaZn)", "r²SCAN, whole hole": -0.35, "r²SCAN, half a hole": -0.35, "LAK, whole hole": -0.34}, {"member": "cell 2, site 94, O 84 (In4)", "note": "Its form leaves a lasting rearrangement of the film.", "r²SCAN, whole hole": -0.01, "r²SCAN, half a hole": -0.11, "LAK, whole hole": -0.03}, {"r²SCAN, whole hole": -0.05, "r²SCAN, half a hole": -0.15, "LAK, whole hole": 0.01}, {"member": "cell 3, site 150, O 82 (In3Zn)", "r²SCAN, whole hole": -0.3}, {"member": "cell 3, site 85, O 105 (In3)", "note": "Its form lies over another that a wider search found at its site.", "r²SCAN, whole hole": -0.61, "r²SCAN, half a hole": -0.84, "LAK, whole hole": -0.63}, {"member": "cell 3, site 87, O 101 (In2GaZn)", "r²SCAN, whole hole": -0.34, "r²SCAN, half a hole": -0.38, "LAK, whole hole": -0.35}, {"r²SCAN, whole hole": 0.03, "r²SCAN, half a hole": -0.06, "LAK, whole hole": -0.01}, {"member": "cell 4, site 123, O 124 (In3Zn)", "r²SCAN, whole hole": -0.87, "r²SCAN, half a hole": -0.99, "LAK, whole hole": -0.89}, {"note": "Its form lies over another that a wider search found at its site.", "r²SCAN, whole hole": 0.22, "LAK, whole hole": 0.2}, {"note": "Its form leaves a lasting rearrangement of the film.", "r²SCAN, whole hole": -0.09, "LAK, whole hole": -0.06}, {"note": "Its form leaves a lasting rearrangement of the film. Its form relaxes to another structure in HSE06.", "r²SCAN, whole hole": -0.23, "r²SCAN, half a hole": -0.23, "LAK, whole hole": -0.22}, {"note": "Its form leaves a lasting rearrangement of the film. Its form lies over another that a wider search found at its site. Its form relaxes to another structure in HSE06.", "r²SCAN, half a hole": -0.21, "LAK, whole hole": -0.16}, {"r²SCAN, whole hole": 0.05, "r²SCAN, half a hole": -0.03, "LAK, whole hole": 0.01}, {"member": "cell 5, site 78, O 138 (In3Zn)", "note": "Its form lies over another that a wider search found at its site.", "r²SCAN, whole hole": -0.09, "r²SCAN, half a hole": -0.09, "LAK, whole hole": -0.14}, {"member": "cell 5, site 95, O 171 (In2GaZn)", "note": "Its form leaves a lasting rearrangement of the film. Its form lies over another that a wider search found at its site.", "r²SCAN, whole hole": -0.47, "r²SCAN, half a hole": -0.53, "LAK, whole hole": -0.47}, {"member": "cell 5, site 95, from a later search, O 120 (In3)", "r²SCAN, whole hole": 0.74, "r²SCAN, half a hole": 0.54, "LAK, whole hole": 0.72}, {"member": "cell 6, site 122, O 146 (In3Zn)", "r²SCAN, whole hole": -0.47, "r²SCAN, half a hole": -0.49, "LAK, whole hole": -0.51}, {"member": "cell 6, site 125, O 100 (In3)", "note": "Its form leaves a lasting rearrangement of the film.", "r²SCAN, whole hole": 0.01, "r²SCAN, half a hole": -0.04, "LAK, whole hole": 0.0}, {"r²SCAN, whole hole": -0.31, "r²SCAN, half a hole": -0.44, "LAK, whole hole": -0.31}, {"member": "cell 6, site 79, O 87 (In4)", "note": "Its form lies over another that a wider search found at its site.", "r²SCAN, whole hole": -0.06, "r²SCAN, half a hole": -0.03, "LAK, whole hole": -0.03}, {"member": "cell 6, site 79, from a later search, O 136 (In2)", "note": "Its form leaves a lasting rearrangement of the film.", "r²SCAN, whole hole": -0.21, "r²SCAN, half a hole": -0.34, "LAK, whole hole": -0.23}, {"note": "Its form leaves a lasting rearrangement of the film."}, {"member": "cell 7, site 121, O 124 (In3)", "r²SCAN, whole hole": 0.08, "r²SCAN, half a hole": -0.02, "LAK, whole hole": 0.04}, {"r²SCAN, whole hole": -0.14, "r²SCAN, half a hole": -0.2, "LAK, whole hole": -0.18}, {"member": "cell 7, site 153, O 100 (InGaZn)", "r²SCAN, half a hole": 0.3, "LAK, whole hole": 0.22}]}, {"quantity": "the edge of the most changed O within 4 Å at charge 0, in eV", "methods_and_checks": ["Plane-wave PAW DFT in VASP 6.6.1, with the potentials In_d, Ga_d_GW, Zn, O and H, at 450 eV, in a periodic amorphous cell of about 72 metal atoms, made self-consistent at the one k-point (¼, ¼, ¼). Each run begins with a rough one in PBEsol, which in a charged cell gives a BRMIX warning, as it starts from neutral atoms. Every run is a single point at a structure that r²SCAN relaxed in our DFT code, in a cell that a learned potential had quenched. A defect's structure is a minimum from a search about one site. It needn't be the lowest there, nor its charge the stable one. The cell has one defect for about 100 O, and a uniform background cancels any charge. Its O are matched to the perfect film's by the least movement, which also names any vacant site, and a distance from the defect is from the nearest of that site and its H. The O K edge is the absorption of X-rays by one O's 1s electron, in the dipole approximation, as the mean of three polarisations. The cell is made self-consistent, without spin, with a whole 1s electron or half of one taken from that O and from the cell, in the meta-GGA r²SCAN or LAK. With that density held, the empty levels are found at four special k-points. A line's energy is its level, plus the cost in total energy of the whole hole in the same functional, plus one constant for each method, which puts crystalline ZnO's highest peak at 537.6 eV, the median of seven published spectra, which span 1.1 eV. Lines are Gaussians, 1 eV wide at half height, and there are no vibrations or excitations of a second electron. Everything is for 528 to 548 eV. The edge is where the cross-section first reaches 0.25 Mb, the mean energy is weighted by it, and a peak is a maximum that stands out by 3% of the highest. An initial-state shift is the depth of r²SCAN's 1s level with no hole, less the mean in the perfect cell. For that, the levels of the half of the atoms that lie furthest from the defect are aligned with the perfect cell's. The O is the hydroxyl's, or at a vacancy the one within 4 Å whose level the vacancy changes most, up or down. It's compared with the O at the same site of the perfect film. A film's spectrum would be the mean over all its O. In, Ga and Zn count as bonded to O within 2.65, 2.35 and 2.5 Å, and to H within 2.45, 2.2 and 2.25, and H to O within 1.3. At three sites in r²SCAN with a whole hole, a 3×3×3 mesh in place of the four k-points changed the cross-section by 1% on average, and moved the edge and peaks by at most 0.1 eV, though a faint peak can come or go. No larger cell was tried, and no second code has repeated a spectrum. Six measured peaks of crystalline β-Ga₂O₃, In₂O₃ and Mg(OH)₂ were compared with our nearest ones. On the scale that we had fixed beforehand, from the highest peaks of ZnO and MgO, r²SCAN's with a whole hole were 1.0 eV off on average, or 30% of the peaks' spacing, which misses our bar of 15%. That matched different peaks of MgO, so after seeing the spectra we set the scale here on ZnO alone. On it the miss is 0.5 eV (15%) with a whole hole in either functional, which is no fresh test. Half a hole does as well on the oxides, but gives no separate first peak in the hydroxide. The heights weren't checked, and we found no measured spectrum of a film like these or of a defect."], "members": [{"note": "Its form is shallow in r²SCAN, and may ionise in a larger cell.", "r²SCAN, whole hole": 531.55, "r²SCAN, half a hole": 531.19}, {"note": "Its form is shallow in r²SCAN, and may ionise in a larger cell.", "r²SCAN, whole hole": 531.43, "r²SCAN, half a hole": 531.07}, {"member": "cell 2, site 75, O 150 (In3)", "note": "Its form is shallow in r²SCAN, and may ionise in a larger cell.", "r²SCAN, half a hole": 531.1}, {"member": "cell 2, site 94, O 158 (In3)", "note": "Its form is shallow in r²SCAN, and may ionise in a larger cell.", "r²SCAN, whole hole": 530.85, "r²SCAN, half a hole": 530.51, "LAK, whole hole": 530.84}, {"member": "cell 3, site 150, O 118 (In4)", "note": "Its form is shallow in r²SCAN, and may ionise in a larger cell.", "r²SCAN, whole hole": 531.29, "r²SCAN, half a hole": 530.97, "LAK, whole hole": 531.26}, {"member": "cell 3, site 85, O 105 (In4)", "r²SCAN, half a hole": 530.97, "LAK, whole hole": 531.19}, {"member": "cell 3, site 87, O 160 (In3Zn)", "note": "Its form is shallow in r²SCAN, and may ionise in a larger cell.", "r²SCAN, whole hole": 531.36, "r²SCAN, half a hole": 531.05, "LAK, whole hole": 531.31}, {"member": "cell 4, site 123, O 124 (In2Zn2)", "note": "Its form is shallow in r²SCAN, and may ionise in a larger cell.", "r²SCAN, whole hole": 531.38, "r²SCAN, half a hole": 531.12}, {"note": "Its form is shallow in r²SCAN, and may ionise in a larger cell.", "r²SCAN, whole hole": 531.29, "r²SCAN, half a hole": 531.17, "LAK, whole hole": 531.24}, {"note": "Its form leaves a lasting rearrangement of the film. Its form lies over another that a wider search found at its site."}, {"note": "Its form is shallow in r²SCAN, and may ionise in a larger cell. Its form leaves a lasting rearrangement of the film.", "LAK, whole hole": 530.64}, {"member": "cell 5, site 176, O 132 (In3Ga)", "LAK, whole hole": 531.41}, {"member": "cell 5, site 78, O 99 (In2Zn)"}, {"member": "cell 6, site 122, O 92 (In2Ga)", "note": "Its form is shallow in r²SCAN, and may ionise in a larger cell.", "r²SCAN, whole hole": 532.07, "r²SCAN, half a hole": 532.01, "LAK, whole hole": 532.11}, {"member": "cell 6, site 125, O 135 (In4)", "note": "Its form is shallow in r²SCAN, and may ionise in a larger cell.", "r²SCAN, whole hole": 531.23, "r²SCAN, half a hole": 530.86, "LAK, whole hole": 531.24}, {"note": "Its form leaves a lasting rearrangement of the film. Its form relaxes to another structure in HSE06."}, {"note": "Its form leaves a lasting rearrangement of the film.", "r²SCAN, whole hole": 531.38, "r²SCAN, half a hole": 531.13}, {"member": "cell 7, site 128, O 103 (InGaZn)", "r²SCAN, whole hole": 532.14, "r²SCAN, half a hole": 532.28, "LAK, whole hole": 532.0}]}, {"quantity": "the mean energy of the most changed O within 4 Å at charge 0, in eV", "methods_and_checks": ["Plane-wave PAW DFT in VASP 6.6.1, with the potentials In_d, Ga_d_GW, Zn, O and H, at 450 eV, in a periodic amorphous cell of about 72 metal atoms, made self-consistent at the one k-point (¼, ¼, ¼). Each run begins with a rough one in PBEsol, which in a charged cell gives a BRMIX warning, as it starts from neutral atoms. Every run is a single point at a structure that r²SCAN relaxed in our DFT code, in a cell that a learned potential had quenched. A defect's structure is a minimum from a search about one site. It needn't be the lowest there, nor its charge the stable one. The cell has one defect for about 100 O, and a uniform background cancels any charge. Its O are matched to the perfect film's by the least movement, which also names any vacant site, and a distance from the defect is from the nearest of that site and its H. The O K edge is the absorption of X-rays by one O's 1s electron, in the dipole approximation, as the mean of three polarisations. The cell is made self-consistent, without spin, with a whole 1s electron or half of one taken from that O and from the cell, in the meta-GGA r²SCAN or LAK. With that density held, the empty levels are found at four special k-points. A line's energy is its level, plus the cost in total energy of the whole hole in the same functional, plus one constant for each method, which puts crystalline ZnO's highest peak at 537.6 eV, the median of seven published spectra, which span 1.1 eV. Lines are Gaussians, 1 eV wide at half height, and there are no vibrations or excitations of a second electron. Everything is for 528 to 548 eV. The edge is where the cross-section first reaches 0.25 Mb, the mean energy is weighted by it, and a peak is a maximum that stands out by 3% of the highest. An initial-state shift is the depth of r²SCAN's 1s level with no hole, less the mean in the perfect cell. For that, the levels of the half of the atoms that lie furthest from the defect are aligned with the perfect cell's. The O is the hydroxyl's, or at a vacancy the one within 4 Å whose level the vacancy changes most, up or down. It's compared with the O at the same site of the perfect film. A film's spectrum would be the mean over all its O. In, Ga and Zn count as bonded to O within 2.65, 2.35 and 2.5 Å, and to H within 2.45, 2.2 and 2.25, and H to O within 1.3. At three sites in r²SCAN with a whole hole, a 3×3×3 mesh in place of the four k-points changed the cross-section by 1% on average, and moved the edge and peaks by at most 0.1 eV, though a faint peak can come or go. No larger cell was tried, and no second code has repeated a spectrum. Six measured peaks of crystalline β-Ga₂O₃, In₂O₃ and Mg(OH)₂ were compared with our nearest ones. On the scale that we had fixed beforehand, from the highest peaks of ZnO and MgO, r²SCAN's with a whole hole were 1.0 eV off on average, or 30% of the peaks' spacing, which misses our bar of 15%. That matched different peaks of MgO, so after seeing the spectra we set the scale here on ZnO alone. On it the miss is 0.5 eV (15%) with a whole hole in either functional, which is no fresh test. Half a hole does as well on the oxides, but gives no separate first peak in the hydroxide. The heights weren't checked, and we found no measured spectrum of a film like these or of a defect."], "members": [{"note": "Its form is shallow in r²SCAN, and may ionise in a larger cell.", "r²SCAN, whole hole": 538.27, "r²SCAN, half a hole": 538.37, "LAK, whole hole": 538.25}, {"r²SCAN, whole hole": 538.57, "r²SCAN, half a hole": 538.64, "LAK, whole hole": 538.55}, {"note": "Its form is shallow in r²SCAN, and may ionise in a larger cell.", "r²SCAN, whole hole": 538.35, "r²SCAN, half a hole": 538.46, "LAK, whole hole": 538.32}, {"member": "cell 2, site 75, O 150 (In3)", "note": "Its form is shallow in r²SCAN, and may ionise in a larger cell.", "r²SCAN, whole hole": 538.47, "r²SCAN, half a hole": 538.52, "LAK, whole hole": 538.44}, {"member": "cell 2, site 94, O 158 (In3)", "note": "Its form is shallow in r²SCAN, and may ionise in a larger cell.", "r²SCAN, half a hole": 538.12, "LAK, whole hole": 538.0}, {"r²SCAN, whole hole": 537.99, "r²SCAN, half a hole": 537.89, "LAK, whole hole": 537.98}, {"member": "cell 3, site 150, O 118 (In4)", "note": "Its form is shallow in r²SCAN, and may ionise in a larger cell.", "r²SCAN, whole hole": 538.17, "r²SCAN, half a hole": 538.16}, {"member": "cell 3, site 85, O 105 (In4)", "r²SCAN, half a hole": 538.05, "LAK, whole hole": 538.1}, {"member": "cell 3, site 87, O 160 (In3Zn)", "note": "Its form is shallow in r²SCAN, and may ionise in a larger cell.", "r²SCAN, whole hole": 538.43, "r²SCAN, half a hole": 538.39}, {"r²SCAN, whole hole": 538.16, "r²SCAN, half a hole": 538.34, "LAK, whole hole": 538.07}, {"member": "cell 4, site 123, O 124 (In2Zn2)", "note": "Its form is shallow in r²SCAN, and may ionise in a larger cell.", "r²SCAN, whole hole": 538.21, "LAK, whole hole": 538.16}, {"note": "Its form is shallow in r²SCAN, and may ionise in a larger cell.", "r²SCAN, whole hole": 538.15, "LAK, whole hole": 538.15}, {"note": "Its form leaves a lasting rearrangement of the film. Its form lies over another that a wider search found at its site.", "r²SCAN, whole hole": 538.12, "LAK, whole hole": 538.07}, {"note": "Its form is shallow in r²SCAN, and may ionise in a larger cell. Its form leaves a lasting rearrangement of the film.", "r²SCAN, whole hole": 538.39, "r²SCAN, half a hole": 538.38, "LAK, whole hole": 538.38}, {"r²SCAN, whole hole": 538.17, "LAK, whole hole": 538.16}, {"member": "cell 5, site 176, O 132 (In3Ga)", "r²SCAN, whole hole": 538.43, "r²SCAN, half a hole": 538.48, "LAK, whole hole": 538.41}, {"member": "cell 5, site 78, O 99 (In2Zn)", "r²SCAN, whole hole": 538.45, "r²SCAN, half a hole": 538.49, "LAK, whole hole": 538.43}, {"r²SCAN, whole hole": 538.46, "r²SCAN, half a hole": 538.65, "LAK, whole hole": 538.43}, {"member": "cell 6, site 122, O 92 (In2Ga)", "note": "Its form is shallow in r²SCAN, and may ionise in a larger cell.", "r²SCAN, whole hole": 538.84, "r²SCAN, half a hole": 539.11, "LAK, whole hole": 538.83}, {"member": "cell 6, site 125, O 135 (In4)", "note": "Its form is shallow in r²SCAN, and may ionise in a larger cell.", "r²SCAN, whole hole": 537.98, "r²SCAN, half a hole": 538.03, "LAK, whole hole": 537.96}, {"r²SCAN, whole hole": 538.04, "r²SCAN, half a hole": 538.21, "LAK, whole hole": 538.01}, {"r²SCAN, whole hole": 538.01, "r²SCAN, half a hole": 538.01, "LAK, whole hole": 538.01}, {"note": "Its form leaves a lasting rearrangement of the film. Its form relaxes to another structure in HSE06.", "r²SCAN, whole hole": 537.99, "r²SCAN, half a hole": 538.01, "LAK, whole hole": 537.96}, {"note": "Its form leaves a lasting rearrangement of the film.", "r²SCAN, whole hole": 538.08, "r²SCAN, half a hole": 538.1, "LAK, whole hole": 538.06}, {"member": "cell 7, site 128, O 103 (InGaZn)", "r²SCAN, whole hole": 538.71, "r²SCAN, half a hole": 539.01, "LAK, whole hole": 538.64}]}, {"quantity": "the change from the perfect film in the edge of the most changed O within 4 Å at charge 0, in eV", "methods_and_checks": ["Plane-wave PAW DFT in VASP 6.6.1, with the potentials In_d, Ga_d_GW, Zn, O and H, at 450 eV, in a periodic amorphous cell of about 72 metal atoms, made self-consistent at the one k-point (¼, ¼, ¼). Each run begins with a rough one in PBEsol, which in a charged cell gives a BRMIX warning, as it starts from neutral atoms. Every run is a single point at a structure that r²SCAN relaxed in our DFT code, in a cell that a learned potential had quenched. A defect's structure is a minimum from a search about one site. It needn't be the lowest there, nor its charge the stable one. The cell has one defect for about 100 O, and a uniform background cancels any charge. Its O are matched to the perfect film's by the least movement, which also names any vacant site, and a distance from the defect is from the nearest of that site and its H. The O K edge is the absorption of X-rays by one O's 1s electron, in the dipole approximation, as the mean of three polarisations. The cell is made self-consistent, without spin, with a whole 1s electron or half of one taken from that O and from the cell, in the meta-GGA r²SCAN or LAK. With that density held, the empty levels are found at four special k-points. A line's energy is its level, plus the cost in total energy of the whole hole in the same functional, plus one constant for each method, which puts crystalline ZnO's highest peak at 537.6 eV, the median of seven published spectra, which span 1.1 eV. Lines are Gaussians, 1 eV wide at half height, and there are no vibrations or excitations of a second electron. Everything is for 528 to 548 eV. The edge is where the cross-section first reaches 0.25 Mb, the mean energy is weighted by it, and a peak is a maximum that stands out by 3% of the highest. An initial-state shift is the depth of r²SCAN's 1s level with no hole, less the mean in the perfect cell. For that, the levels of the half of the atoms that lie furthest from the defect are aligned with the perfect cell's. The O is the hydroxyl's, or at a vacancy the one within 4 Å whose level the vacancy changes most, up or down. It's compared with the O at the same site of the perfect film. A film's spectrum would be the mean over all its O. In, Ga and Zn count as bonded to O within 2.65, 2.35 and 2.5 Å, and to H within 2.45, 2.2 and 2.25, and H to O within 1.3. At three sites in r²SCAN with a whole hole, a 3×3×3 mesh in place of the four k-points changed the cross-section by 1% on average, and moved the edge and peaks by at most 0.1 eV, though a faint peak can come or go. No larger cell was tried, and no second code has repeated a spectrum. Six measured peaks of crystalline β-Ga₂O₃, In₂O₃ and Mg(OH)₂ were compared with our nearest ones. On the scale that we had fixed beforehand, from the highest peaks of ZnO and MgO, r²SCAN's with a whole hole were 1.0 eV off on average, or 30% of the peaks' spacing, which misses our bar of 15%. That matched different peaks of MgO, so after seeing the spectra we set the scale here on ZnO alone. On it the miss is 0.5 eV (15%) with a whole hole in either functional, which is no fresh test. Half a hole does as well on the oxides, but gives no separate first peak in the hydroxide. The heights weren't checked, and we found no measured spectrum of a film like these or of a defect."], "members": [{"note": "Its form is shallow in r²SCAN, and may ionise in a larger cell.", "r²SCAN, whole hole": -0.76, "r²SCAN, half a hole": -1.02, "LAK, whole hole": -0.75}, {"r²SCAN, whole hole": -0.35}, {"r²SCAN, whole hole": -0.44, "r²SCAN, half a hole": -0.66, "LAK, whole hole": -0.42}, {"note": "Its form is shallow in r²SCAN, and may ionise in a larger cell.", "r²SCAN, whole hole": -0.52, "r²SCAN, half a hole": -0.75, "LAK, whole hole": -0.52}, {"member": "cell 2, site 75, O 150 (In3)", "note": "Its form is shallow in r²SCAN, and may ionise in a larger cell.", "r²SCAN, whole hole": -0.57, "r²SCAN, half a hole": -0.54, "LAK, whole hole": -0.58}, {"member": "cell 2, site 94, O 158 (In3)", "note": "Its form is shallow in r²SCAN, and may ionise in a larger cell.", "r²SCAN, whole hole": -0.55, "r²SCAN, half a hole": -0.8, "LAK, whole hole": -0.57}, {"r²SCAN, whole hole": -0.48, "r²SCAN, half a hole": -0.6, "LAK, whole hole": -0.48}, {"member": "cell 3, site 150, O 118 (In4)", "note": "Its form is shallow in r²SCAN, and may ionise in a larger cell.", "r²SCAN, whole hole": -0.18, "r²SCAN, half a hole": -0.35, "LAK, whole hole": -0.18}, {"member": "cell 3, site 85, O 105 (In4)", "r²SCAN, half a hole": -0.31, "LAK, whole hole": -0.29}, {"member": "cell 3, site 87, O 160 (In3Zn)", "note": "Its form is shallow in r²SCAN, and may ionise in a larger cell.", "r²SCAN, half a hole": -0.48, "LAK, whole hole": -0.43}, {"r²SCAN, whole hole": -0.61, "r²SCAN, half a hole": -0.45, "LAK, whole hole": -0.73}, {"member": "cell 4, site 123, O 124 (In2Zn2)", "note": "Its form is shallow in r²SCAN, and may ionise in a larger cell.", "r²SCAN, whole hole": -0.3, "r²SCAN, half a hole": -0.31, "LAK, whole hole": -0.4}, {"note": "Its form is shallow in r²SCAN, and may ionise in a larger cell.", "r²SCAN, whole hole": -0.57, "r²SCAN, half a hole": -0.58, "LAK, whole hole": -0.6}, {"note": "Its form leaves a lasting rearrangement of the film. Its form lies over another that a wider search found at its site.", "r²SCAN, whole hole": 0.23, "r²SCAN, half a hole": 0.08, "LAK, whole hole": 0.25}, {"note": "Its form is shallow in r²SCAN, and may ionise in a larger cell. Its form leaves a lasting rearrangement of the film.", "r²SCAN, whole hole": -0.41, "r²SCAN, half a hole": -0.55, "LAK, whole hole": -0.52}, {"r²SCAN, whole hole": -0.64, "r²SCAN, half a hole": -0.61, "LAK, whole hole": -0.66}, {"member": "cell 5, site 176, O 132 (In3Ga)", "r²SCAN, whole hole": -0.61, "r²SCAN, half a hole": -0.68, "LAK, whole hole": -0.6}, {"member": "cell 5, site 78, O 99 (In2Zn)", "r²SCAN, whole hole": -0.3, "r²SCAN, half a hole": -0.29}, {"r²SCAN, half a hole": -0.55, "LAK, whole hole": -0.3}, {"member": "cell 6, site 122, O 92 (In2Ga)", "note": "Its form is shallow in r²SCAN, and may ionise in a larger cell.", "r²SCAN, whole hole": -0.41, "r²SCAN, half a hole": -0.59}, {"member": "cell 6, site 125, O 135 (In4)", "note": "Its form is shallow in r²SCAN, and may ionise in a larger cell.", "r²SCAN, whole hole": -0.84, "r²SCAN, half a hole": -1.14, "LAK, whole hole": -0.84}, {"r²SCAN, whole hole": -0.31, "r²SCAN, half a hole": -0.43, "LAK, whole hole": -0.34}, {"r²SCAN, whole hole": -0.4, "r²SCAN, half a hole": -0.49, "LAK, whole hole": -0.4}, {"note": "Its form leaves a lasting rearrangement of the film. Its form relaxes to another structure in HSE06.", "r²SCAN, whole hole": -0.05, "r²SCAN, half a hole": -0.05, "LAK, whole hole": -0.1}, {"note": "Its form leaves a lasting rearrangement of the film.", "r²SCAN, whole hole": -0.34, "r²SCAN, half a hole": -0.47}, {"member": "cell 7, site 128, O 103 (InGaZn)", "r²SCAN, whole hole": 0.1, "r²SCAN, half a hole": 0.32, "LAK, whole hole": 0.09}]}, {"quantity": "the change from the perfect film in the mean energy of the most changed O within 4 Å at charge 0, in eV", "methods_and_checks": ["Plane-wave PAW DFT in VASP 6.6.1, with the potentials In_d, Ga_d_GW, Zn, O and H, at 450 eV, in a periodic amorphous cell of about 72 metal atoms, made self-consistent at the one k-point (¼, ¼, ¼). Each run begins with a rough one in PBEsol, which in a charged cell gives a BRMIX warning, as it starts from neutral atoms. Every run is a single point at a structure that r²SCAN relaxed in our DFT code, in a cell that a learned potential had quenched. A defect's structure is a minimum from a search about one site. It needn't be the lowest there, nor its charge the stable one. The cell has one defect for about 100 O, and a uniform background cancels any charge. Its O are matched to the perfect film's by the least movement, which also names any vacant site, and a distance from the defect is from the nearest of that site and its H. The O K edge is the absorption of X-rays by one O's 1s electron, in the dipole approximation, as the mean of three polarisations. The cell is made self-consistent, without spin, with a whole 1s electron or half of one taken from that O and from the cell, in the meta-GGA r²SCAN or LAK. With that density held, the empty levels are found at four special k-points. A line's energy is its level, plus the cost in total energy of the whole hole in the same functional, plus one constant for each method, which puts crystalline ZnO's highest peak at 537.6 eV, the median of seven published spectra, which span 1.1 eV. Lines are Gaussians, 1 eV wide at half height, and there are no vibrations or excitations of a second electron. Everything is for 528 to 548 eV. The edge is where the cross-section first reaches 0.25 Mb, the mean energy is weighted by it, and a peak is a maximum that stands out by 3% of the highest. An initial-state shift is the depth of r²SCAN's 1s level with no hole, less the mean in the perfect cell. For that, the levels of the half of the atoms that lie furthest from the defect are aligned with the perfect cell's. The O is the hydroxyl's, or at a vacancy the one within 4 Å whose level the vacancy changes most, up or down. It's compared with the O at the same site of the perfect film. A film's spectrum would be the mean over all its O. In, Ga and Zn count as bonded to O within 2.65, 2.35 and 2.5 Å, and to H within 2.45, 2.2 and 2.25, and H to O within 1.3. At three sites in r²SCAN with a whole hole, a 3×3×3 mesh in place of the four k-points changed the cross-section by 1% on average, and moved the edge and peaks by at most 0.1 eV, though a faint peak can come or go. No larger cell was tried, and no second code has repeated a spectrum. Six measured peaks of crystalline β-Ga₂O₃, In₂O₃ and Mg(OH)₂ were compared with our nearest ones. On the scale that we had fixed beforehand, from the highest peaks of ZnO and MgO, r²SCAN's with a whole hole were 1.0 eV off on average, or 30% of the peaks' spacing, which misses our bar of 15%. That matched different peaks of MgO, so after seeing the spectra we set the scale here on ZnO alone. On it the miss is 0.5 eV (15%) with a whole hole in either functional, which is no fresh test. Half a hole does as well on the oxides, but gives no separate first peak in the hydroxide. The heights weren't checked, and we found no measured spectrum of a film like these or of a defect."], "members": [{"note": "Its form is shallow in r²SCAN, and may ionise in a larger cell.", "r²SCAN, half a hole": -0.44}, {"r²SCAN, whole hole": 0.1, "r²SCAN, half a hole": -0.11, "LAK, whole hole": 0.1}, {"r²SCAN, whole hole": 0.0, "r²SCAN, half a hole": -0.1, "LAK, whole hole": 0.02}, {"note": "Its form is shallow in r²SCAN, and may ionise in a larger cell.", "r²SCAN, whole hole": -0.07, "r²SCAN, half a hole": -0.2, "LAK, whole hole": -0.08}, {"member": "cell 2, site 75, O 150 (In3)", "note": "Its form is shallow in r²SCAN, and may ionise in a larger cell.", "r²SCAN, whole hole": 0.04, "r²SCAN, half a hole": -0.03, "LAK, whole hole": 0.02}, {"member": "cell 2, site 94, O 158 (In3)", "note": "Its form is shallow in r²SCAN, and may ionise in a larger cell.", "r²SCAN, whole hole": 0.06, "r²SCAN, half a hole": -0.05, "LAK, whole hole": 0.07}, {"r²SCAN, half a hole": -0.51, "LAK, whole hole": -0.38}, {"member": "cell 3, site 150, O 118 (In4)", "note": "Its form is shallow in r²SCAN, and may ionise in a larger cell.", "r²SCAN, whole hole": -0.09, "r²SCAN, half a hole": -0.22, "LAK, whole hole": -0.08}, {"member": "cell 3, site 85, O 105 (In4)", "r²SCAN, whole hole": -0.59, "r²SCAN, half a hole": -0.74, "LAK, whole hole": -0.6}, {"member": "cell 3, site 87, O 160 (In3Zn)", "note": "Its form is shallow in r²SCAN, and may ionise in a larger cell.", "r²SCAN, whole hole": -0.22, "r²SCAN, half a hole": -0.41}, {"r²SCAN, whole hole": -0.17, "r²SCAN, half a hole": -0.21, "LAK, whole hole": -0.19}, {"member": "cell 4, site 123, O 124 (In2Zn2)", "note": "Its form is shallow in r²SCAN, and may ionise in a larger cell.", "r²SCAN, whole hole": -0.6, "r²SCAN, half a hole": -0.69, "LAK, whole hole": -0.63}, {"note": "Its form is shallow in r²SCAN, and may ionise in a larger cell.", "r²SCAN, whole hole": 0.06, "r²SCAN, half a hole": -0.04, "LAK, whole hole": 0.08}, {"note": "Its form leaves a lasting rearrangement of the film. Its form lies over another that a wider search found at its site.", "r²SCAN, whole hole": -0.22, "r²SCAN, half a hole": -0.35, "LAK, whole hole": -0.18}, {"note": "Its form is shallow in r²SCAN, and may ionise in a larger cell. Its form leaves a lasting rearrangement of the film.", "r²SCAN, whole hole": -0.04, "LAK, whole hole": -0.04}, {"r²SCAN, whole hole": -0.09, "r²SCAN, half a hole": -0.11, "LAK, whole hole": -0.09}, {"member": "cell 5, site 176, O 132 (In3Ga)", "r²SCAN, whole hole": -0.31, "r²SCAN, half a hole": -0.46, "LAK, whole hole": -0.32}, {"member": "cell 5, site 78, O 99 (In2Zn)", "r²SCAN, whole hole": 0.35, "r²SCAN, half a hole": 0.23, "LAK, whole hole": 0.34}, {"r²SCAN, whole hole": 0.04, "r²SCAN, half a hole": -0.02, "LAK, whole hole": 0.05}, {"member": "cell 6, site 122, O 92 (In2Ga)", "note": "Its form is shallow in r²SCAN, and may ionise in a larger cell.", "r²SCAN, whole hole": 0.41, "r²SCAN, half a hole": 0.32, "LAK, whole hole": 0.42}, {"member": "cell 6, site 125, O 135 (In4)", "note": "Its form is shallow in r²SCAN, and may ionise in a larger cell.", "r²SCAN, half a hole": -0.35}, {"r²SCAN, whole hole": -0.07, "r²SCAN, half a hole": -0.11, "LAK, whole hole": -0.07}, {"r²SCAN, half a hole": -0.34}, {"note": "Its form leaves a lasting rearrangement of the film. Its form relaxes to another structure in HSE06.", "r²SCAN, half a hole": -0.34}, {"note": "Its form leaves a lasting rearrangement of the film.", "r²SCAN, whole hole": -0.14, "r²SCAN, half a hole": -0.3, "LAK, whole hole": -0.17}, {"member": "cell 7, site 128, O 103 (InGaZn)", "r²SCAN, whole hole": 0.12, "r²SCAN, half a hole": 0.2, "LAK, whole hole": 0.12}]}]}